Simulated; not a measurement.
{"formula": "Ti2NiIr9", "space_group": "P4/mmm", "property": "relaxed structure and formation energy", "method": {"name": "r²SCAN", "program": "dft", "known_error": "On alloys and other crystals with few anions or none in our tests, it missed measured formation enthalpies by 0.05 eV per atom and volumes by 1.5% on average. Its competing phases and elements may have used any of our builds. Put on one zero, their energies agreed within 0.13 meV per atom in nine of ten, but about one magnetic run in fifty ended in another state."}, "notes": ["A learned potential took the relaxation's first steps, and DFT finished it. No distortion of lower symmetry was looked for, except any that an order of spins or orbitals brings, so the crystal may be unstable against one.", "The values with spin–orbit coupling rest on a further run, with no atom moved. All the others leave it out.", "The hull is built from a list of measured and predicted phases of these elements, in the same method. Most of those were relaxed by a learned potential and then loosely by DFT, which in a few left the potential's cell as it was.", "In our tests the cohesive energies of 22 transition metals missed by 0.4 eV per atom on average, and a compound carries its elements' errors in proportion.", "The states at the Fermi level are averaged over about 0.1 eV.", "A label such as Ir1 counts that element's sites, in the structure's order.", "The formation energy is relative to ω-Ti (lower in r²SCAN than its usual form), ferromagnetic fcc Ni and fcc Ir.", "Our list of phases has no other structure of this formula, so none was compared."], "caution": "Some of these results are doubtful; see the notes after them.", "structure": {"cell": {"a": 3.821, "c": 11.517}, "sites": [["Ti", "2g", 0, 0, 0.3306], ["Ni", "1a", 0, 0, 0], ["Ir", "1c", 0.5, 0.5, 0], ["Ir", "2e", 0, 0.5, 0.5], ["Ir", "2h", 0.5, 0.5, 0.3326], ["Ir", "4i", 0, 0.5, 0.1639]], "relaxed_in": "r²SCAN", "before_relaxation": {"source": "a calculated one from the Alexandria database", "space_group": "P4/mmm", "cell": {"a": 3.854, "c": 11.592}, "sites": [["Ti", "2g", 0, 0, 0.331], ["Ni", "1a", 0, 0, 0], ["Ir", "1c", 0.5, 0.5, 0], ["Ir", "2e", 0, 0.5, 0.5], ["Ir", "2h", 0.5, 0.5, 0.3328], ["Ir", "4i", 0, 0.5, 0.1644]]}}, "values": {"formation_energy_eV_per_atom": -0.486, "energy_above_hull_meV_per_atom": 45, "cohesive_energy_eV_per_atom": 7.0, "band_gap_eV": 0.0, "states_at_fermi_level_per_eV_per_atom": 0.89, "unenhanced_sommerfeld_coefficient_mJ_per_K2_per_mol_of_atoms": 2.09, "density_g_per_cm3": 18.61, "volume_Å3_per_atom": 14.01, "magnetic_order": "none", "kind_of_order_is_decided_in_this_method": false, "list_of_orders": [{"order": "spins opposed in none of the Ni–Ni pairs at 3.82 Å and all at 11.51 Å (0.6 μB on Ni)", "energy_meV_per_magnetic_atom": -14.4}, {"order": "spins opposed in all of the Ni–Ni pairs at 3.82 Å and all at 11.51 Å (0.5 μB on Ni)", "energy_meV_per_magnetic_atom": -5.8}, {"order": "spins opposed in half of the Ni–Ni pairs at 3.82 Å and all at 11.51 Å (0.3 μB on Ni)", "energy_meV_per_magnetic_atom": -0.7}, {"order": "no moments", "energy_meV_per_magnetic_atom": 0}], "formation_energy_with_spin_orbit_eV_per_atom": -0.49, "band_gap_with_spin_orbit_eV": 0.0, "states_at_fermi_level_with_spin_orbit_per_eV_per_atom": 0.86, "dimensions_of_bonding": 3, "is_polar": false, "nearest_neighbours_Å": {"Ir–Ir": 2.69, "Ni–Ir": 2.69, "Ti–Ir": 2.7}, "neighbours": {"Ti": "12 Ir (4 at 2.70, 4 at 2.71 and 4 at 2.73 Å) [cuboctahedron]", "Ni": "12 Ir (8 at 2.69 and 4 at 2.70 Å) [cuboctahedron]", "Ir1": "8 Ir at 2.69 Å and 4 Ni at 2.70 Å [cuboctahedron]", "Ir2": "8 Ir (4 at 2.70 and 4 at 2.71 Å) and 4 Ti at 2.73 Å [cuboctahedron]", "Ir3": "4 Ti at 2.70 Å and 8 Ir (4 at 2.71 and 4 at 2.72 Å) [cuboctahedron]", "Ir4": "2 Ni at 2.69 Å, 8 Ir (2 at 2.69, 4 at 2.70 and 2 at 2.72 Å) and 2 Ti at 2.71 Å [cuboctahedron]"}, "shortest_distances_of_other_pairs_Å": {"Ti–Ni": 3.81, "Ti–Ti": 3.82, "Ni–Ni": 3.82}, "lowest_mixture_of_other_formulas": [{"formula": "TiIr3", "space_group": "Pm-3m", "share_of_atoms": 0.5, "formation_energy_eV_per_atom": -0.782, "structure_is_from": "the Materials Project"}, {"formula": "TiIr7", "space_group": "Fm-3m", "share_of_atoms": 0.333, "formation_energy_eV_per_atom": -0.409, "structure_is_from": "Alexandria"}, {"formula": "NiIr", "space_group": "I4_1/amd", "share_of_atoms": 0.167, "formation_energy_eV_per_atom": -0.021, "structure_is_from": "Alexandria"}], "energy_above_that_mixture_meV_per_atom": 45}, "notes_on_the_results": {"notes": ["The magnetic order is undecided, since the lowest states are too close to rank with confidence. One of them has a net moment of 0.6 μB per formula unit, and the values are for another.", "This is the lowest state found from 14 collinear starts. The list's distances and energies, per Ni, are from rougher runs with fewer k-points, on the structure relaxed from parallel spins. With the full k-points, and relaxed only where that promised a gain, this state lies 0.3 meV per Ni below parallel spins."]}, "run_times": {"relaxation_and_ground_state": ["The learned potential PET-OMat, first guess at the structure, which DFT may not use (12 atoms): 7 s on 4 vCPUs (AMD EPYC).", "r²SCAN single point, 19 runs (12 atoms): from 11 s (200 k-points, light settings) to 60 s (243 k-points, spin-polarised, light settings) on 4 vCPUs (Intel Xeon), summing to 11 min.", "r²SCAN single point, 9 runs (spin-polarised): from 9 s (24 atoms, 98 k-points, light settings) to 61 s (24 atoms, 324 k-points) on 16 vCPUs, summing to 4.0 min.", "r²SCAN relaxation, 5 runs: from 9 s (12 atoms, 486 k-points, 4 steps) to 2.1 min (24 atoms, 324 k-points, spin-polarised, 4 steps) on 16 vCPUs, summing to 3.4 min.", "r²SCAN relaxation (24 atoms, 128 k-points, spin-polarised, 4 steps): 11 min on 16 vCPUs (Intel Xeon).", "r²SCAN relaxation (24 atoms, 324 k-points, spin-polarised, 4 steps): 9.3 min on 32 vCPUs (AMD EPYC).", "r²SCAN single point, 3 runs (24 atoms, 324 k-points, spin-polarised): 6.2 to 9.2 min each on 16 vCPUs, summing to 23 min.", "r²SCAN single point with band energies (12 atoms, 256 k-points, bands at 126 k-points): 11 s on 16 vCPUs (Intel Xeon).", "r²SCAN single point with density of states (12 atoms, 128 k-points, 1,024-point k-mesh for the density of states): 30 s on 4 vCPUs (Intel Xeon).", "r²SCAN+SOC single point with density of states (12 atoms, 128 k-points, 1,024-point k-mesh for the density of states): 44 s on 16 vCPUs (AMD EPYC).", "Together these used 17 vCPU-hours."]}}